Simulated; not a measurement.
{"formula": "Cs2CaSnBr6", "space_group": "Fm-3m", "property": "orbital make-up of the electronic states", "method": {"name": "r²SCAN+rVV10, with Löwdin's projections of the states", "program": "our DFT code", "known_error": "In our tests on 61 crystals, our DFT code and VASP agreed within 0.05 eV on a centre and 1 point on a share nine times in ten, but another choice of orbitals often changes a share by 10 to 60% of itself, and typically moves a centre by 0.1 eV, or by 0.3 for an early metal's d and 0.7 for a metal's p."}, "notes": ["Our DFT code projects the states on free atoms' orbitals, made orthogonal by Löwdin's method, and our own script averages over energy, so counts and shares are approximate.", "A shell's centre is the mean energy of the middle 80% of its filled states, over all its element's atoms, and its marks are the means around their 10% and 90% points. Its count includes its share of the bonds, so a formally empty shell has one too.", "Energies are from the valence-band top, and states are counted down to −17 eV. A shell may have gaps between its marks, so its centre is a mean and needn't be a level. Weight in a distant band can pull a mark far out, and the centre too.", "The shares of the highest filled and the lowest empty state are means over any states that are degenerate with them. Those within 0.3 eV can differ, since a flatter band nearby can outweigh that state.", "The rest of the states lies in shells that aren't named, such as most elements' outer s, or in no orbital, as between the atoms. Most metals' empty p shells aren't projected on, so their neighbours' counts and shares take in part of that weight.", "The empty d shell of Ca is projected on for the shares, and not for the counts.", "The empty d shell of Cs isn't projected on, so the other atoms' shares take in part of that weight.", "The d shell of Ca is wide enough to take in part of the neighbours' states, so its weight in the filled states can be too high.", "These states are calculated without spin–orbit coupling, which would split Br 4p, Cs 5p and Sn 5p.", "The remaining notes are on the crystal's structure and ground state.", "The gap of a halide in r²SCAN+rVV10 is typically 25 to 35% too narrow, by our tests."], "structure": {"cell": {"a": 11.473}, "sites": [["Cs", "8c", 0.25, 0.25, 0.25], ["Ca", "4a", 0, 0, 0], ["Sn", "4b", 0.5, 0.5, 0.5], ["Br", "24e", 0.2466, 0, 0]], "relaxed_in": "r²SCAN+rVV10", "starting_structure": "a calculated one from the Alexandria database"}, "values": {"filled_shells": {"Cs 5p": {"electrons_per_atom": 6.0, "centre_eV": -7.7, "lower_mark_eV": -7.7, "upper_mark_eV": -7.7}, "Sn 5s": {"electrons_per_atom": 2.0, "centre_eV": -4.61, "lower_mark_eV": -7.6, "upper_mark_eV": -0.1}, "Sn 5p": {"electrons_per_atom": 1.4, "centre_eV": null, "lower_mark_eV": null, "upper_mark_eV": -3.0}, "Br 4p": {"electrons_per_atom": 5.6, "centre_eV": -2.07, "lower_mark_eV": -3.4, "upper_mark_eV": -1.2}}, "shares_within_0.3_eV_of_the_valence_band_top_percent": {"Br 4p": 60, "Sn 5s": 31, "Ca 3d": 5, "the rest": 4}, "shares_within_0.3_eV_of_the_conduction_band_bottom_percent": {"Sn 5p": 60, "Ca 3d": 8, "Br 4p": 8, "the rest": 23}, "shares_of_the_highest_filled_state_percent": {"Br 4p": 65, "Sn 5s": 32, "the rest": 3}, "shares_of_the_lowest_empty_state_percent": {"Sn 5p": 60, "Ca 3d": 8, "Br 4p": 5, "the rest": 27}}, "ground_state": {"method": "r²SCAN+rVV10", "program": "our DFT code", "energy_above_hull_meV_per_atom": 24, "magnetic_order": "none"}, "notes_on_the_results": {"notes": ["Part of Sn 5p lies far down, among the s bands, which pull its lower mark down to −14.3 eV, and can pull its centre too, which comes out at −4.90 eV, so neither is given as a value.", "The highest energy at which Cs 5p holds most of the states is −7.67 eV, and the next band begins 1.00 eV above that."]}, "run_times": {"this_property": ["Our DFT code, r²SCAN+rVV10 single point with density of states, 2 runs (10 atoms, 4×4×4 k-mesh, 9×9×9 k-mesh for the density of states): 11 to 24 s each on 16 vCPUs (Intel Xeon).", "Of these, the runs added for the analysis of the shells (methods run: r²SCAN+rVV10) used 2.9 vCPU-minutes.", "Of these, the runs added for the analysis of the band edges (methods run: r²SCAN+rVV10) used 6.4 vCPU-minutes.", "A calculation may also rest on runs that weren't added for it."]}}